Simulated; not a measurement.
{"formula": "Ca6MoO8", "space_group": "I4/mmm", "property": "magnetic ground state among collinear orders", "method": {"name": "r²SCAN+U (U = 2.7 eV on Mo)", "program": "dft", "known_error": "On oxides and halides with a U in our tests, it told rightly whether a magnet has a net moment or is an antiferromagnet in 158 of 184, missed measured ordered moments by 0.3 μB on average, and gave an order to 10 of 11 that really have none. Its competing phases and elements may have used one too. Put on one zero, their energies agreed within 0.13 meV per atom in nine of ten, but about one magnetic run in fifty ended in another state."}, "notes": ["The moments are spins alone, and a site's is that within a sphere whose radius is about 0.4 of its atom's shortest bond. That holds only a third to three quarters of a 4d or 5d ion's spin.", "A label such as O2 counts that element's sites, in the structure's order.", "The gap in r²SCAN+U may be too narrow, but a U on Mo or W can also open a gap in a crystal that is really a metal.", "With a U, an order of the d orbitals can distort a crystal far more than it really does."], "caution": "Some of these results are doubtful; see the notes after them.", "values": {"magnetic_order": "antiferromagnetic", "kind_of_order_is_decided_in_this_method": true, "net_moment_μB_per_formula_unit": 0.0, "site_moments_μB": {"Mo": [1.12, -1.12], "O2": [0.05, -0.05]}, "list_of_orders": [{"order": "the ground state's order (spins opposed in none of the Mo–Mo pairs at 6.68 Å and all at 6.71 Å)", "energy_meV_per_magnetic_atom": -3.1}, {"order": "spins opposed in all of the Mo–Mo pairs at 6.68 Å and half at 6.71 Å", "energy_meV_per_magnetic_atom": -1.9}, {"order": "spins opposed in half of the Mo–Mo pairs at 6.68 Å and half at 6.71 Å", "energy_meV_per_magnetic_atom": -1.7}, {"order": "parallel spins", "energy_meV_per_magnetic_atom": 0}]}, "structure": {"cell": {"a": 6.682, "c": 9.524}, "sites": [["Ca", "4c", 0, 0.5, 0], ["Ca", "8f", 0.25, 0.25, 0.25], ["Mo", "2a", 0, 0, 0], ["O", "4d", 0, 0.5, 0.25], ["O", "4e", 0, 0, 0.225], ["O", "8h", 0.2166, 0.2166, 0]], "relaxed_in": "r²SCAN+U (U = 2.7 eV on Mo)", "starting_structure": "a calculated one from the Alexandria database"}, "ground_state": {"method": "r²SCAN+U", "program": "dft", "energy_above_hull_meV_per_atom": 9}, "notes_on_the_results": {"notes": ["By their coarse meshes of k-points, the list's energies can be several meV off.", "The crystal's structure is within 0.1 Å of space group Fm-3m.", "The crystal's relaxation began in space group Fm-3m with 15 atoms in the primitive cell, and didn't keep that symmetry.", "Spins are parallel out to 6.68 Å, and opposed in all of the Mo–Mo pairs at 6.71 Å and in none at 9.45 Å. The spins form alternating (001) layers, 4.8 Å apart. In the usual cubic axes of the undistorted crystal, they are (100) layers.", "This is the lowest state found from five collinear starts. The list's distances and energies, per Mo, are from rougher runs with fewer k-points, on the structure relaxed from parallel spins. With the full k-points, and relaxed only where that promised a gain, this state lies 3.1 meV per Mo below parallel spins. Relaxing this order promised next to no gain, so its structure is the one to which the parallel start relaxed. The list leaves out the state without moments, which lies at +1714.", "The electrons with a U may settle in several states, and this is the lowest that a search found in this cell. The orbitals with a U have less symmetry than the starting structure, and the atoms were free to follow. A run that starts from free atoms' orbitals, with high parallel spins, ends instead in a metal. Before DFT's relaxation, which may have begun from a structure that a learned potential had relaxed, that lies 27 meV per atom above the lowest state that a search of the orbitals finds."]}}